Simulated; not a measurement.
{"formula": "Hf7TiO16", "space_group": "P1", "property": "point defect", "of": {"defect": "N on O's site", "site": ["O", "1a", 0.8755, 0.1294, 0.7555]}, "method": {"name": "r²SCAN supercell at one k-point, searched from several starting structures in PBEsol, relaxed in VASP, given its energies by single points in our DFT code, corrected for its size, and set against HSE06's band edges", "program": "VASP 6.6.1 for the supercells' structures, with our DFT code for their energies, our DFT code for the band edges and the permittivity, and pydefect 0.10.1 for the correction", "known_error": "Twenty-four acceptors' levels were 0.26 eV from measured ones on average, and mostly too deep; formation energies were 0.5 eV off for Schottky and Frenkel pairs, nearly all in halides, and a like calculation of neutral oxygen vacancies was 0.8 eV off. All those tests but the oxygen vacancies' had VASP's energies for the supercells, and not our DFT code's. The cells weren't relaxed again in our DFT code, which would usually change the energies only slightly. A capture's relaxation and emission peak are more sensitive to that."}, "notes": ["Charges from +3 to −1 were calculated, in a supercell of 96 atoms whose images lie 10.1 Å apart. There, at one mean-value k-point, away from Γ, VASP relaxed 16 defect structures with PBEsol, and then, with r²SCAN, the best at each charge that the defect held. A relaxation stops, often at its first step in the second functional, once it is predicted to gain under 4 meV more in the first or 8 meV in the second, and that gain is counted. One that runs out of steps may have up to 50 meV left. The size correction (after Kumagai and Oba) uses a static permittivity of 22 to 30 by axis. Of three sites it is on the one that is lowest at a charge of −1, by 0.01 and 0.38 eV in PBEsol. Its other charges were started only there, and on another site its levels may differ. Of the 16 sites that O has, only three were calculated.", "No charge more positive than +3 was calculated, though it may reach one, so a level may be missing, and the formation energy too high. Only the nearest neighbours are listed, so longer bonds may be left out. In such a compound of Ti, HSE06's gap may be too wide as well as too narrow, and the levels' depths err with it. The edges' error also passes into the formation energies of charged states, and of those with a shallow or localised carrier.", "The remaining notes are on the crystal's structure and ground state.", "In a wide-gap oxide of Ti, V, Nb, Ta, Mo or W, the gap in r²SCAN is typically 0 to 15% below the measured edge of absorption, by our tests."], "caution": "Some of these results are doubtful; see the notes after them.", "values": {"host_band_gap_eV": 4.75, "stable_charges": null, "transition_levels": [{"charges": "+3/+2", "above_valence_band_eV": null, "below_conduction_band_eV": null}, {"charges": "+2/-1", "above_valence_band_eV": null, "below_conduction_band_eV": null}], "formation_energy_with_fermi_level_at_valence_band_top_eV": {"+3": null, "+2": 0.03, "+1": null, "0": 3.08, "-1": 4.54}, "formation_energy_with_fermi_level_in_mid_gap_eV": 2.17, "growth_for_these_energies": {"favours_the_defect": "most", "chemical_potentials_from_elements_at_0_K_eV": {"N": -1.03, "O": -3.56}, "in_equilibrium_with": ["the phases into which the crystal would decompose, in its place", "N₂ gas at 1000 K and 1 bar", "solid HfO₂ from the Materials Project", "solid TiN from the Materials Project"]}, "unpaired_electrons": {"+3": null, "+2": 1, "-1": 0}, "capture_of_a_carrier": {"charge_before": 0, "captures": "electron", "zero_phonon_line_eV": 3.29, "relaxation_energy_eV": 1.19, "mean_phonon_energy_meV": 55, "huang_rhys_factor": null, "classical_barrier_to_nonradiative_capture_eV": null, "emission_peak_if_radiative_eV": 2.1, "emission_width_at_300_K_eV": 0.68}}, "structure": {"cell": {"a": 7.06, "b": 7.124, "c": 7.235, "alpha": 118.87, "beta": 119.17, "gamma": 90.49}, "sites": [["Hf", "1a", 0, 0, 0], ["Hf", "1a", 0.0075, 0.5163, 0.0634], ["Hf", "1a", 0.0269, 0.5351, 0.5632], ["Hf", "1a", 0.4781, 0.4805, 0.4979], ["Hf", "1a", 0.4913, 0.5043, 0.9958], ["Hf", "1a", 0.5164, 0.0303, 0.5565], ["Hf", "1a", 0.9709, 0.9864, 0.4948], ["Ti", "1a", 0.5167, 0.0335, 0.071], ["O", "1a", 0.0901, 0.3517, 0.2545], ["O", "1a", 0.1578, 0.5201, 0.8902], ["O", "1a", 0.1704, 0.915, 0.8098], ["O", "1a", 0.2937, 0.1664, 0.6597], ["O", "1a", 0.3516, 0.706, 0.3921], ["O", "1a", 0.3646, 0.1249, 0.3001], ["O", "1a", 0.3793, 0.6273, 0.7487], ["O", "1a", 0.4819, 0.3355, 0.1593], ["O", "1a", 0.5891, 0.8594, 0.2433], ["O", "1a", 0.6491, 0.0246, 0.9026], ["O", "1a", 0.6568, 0.4096, 0.7998], ["O", "1a", 0.8001, 0.6686, 0.6678], ["O", "1a", 0.8363, 0.2129, 0.3938], ["O", "1a", 0.8638, 0.6293, 0.3029], ["O", "1a", 0.8755, 0.1294, 0.7555], ["O", "1a", 0.9851, 0.8443, 0.1669]], "relaxed_in": "r²SCAN", "starting_structure": "an ordered model of a disordered alloy, made by putting other elements into a structure from the Materials Project or the Crystallography Open Database and relaxing it with the learned potential PET-OMat"}, "ground_state": {"method": "r²SCAN", "program": "our DFT code", "energy_above_hull_meV_per_atom": 38, "magnetic_order": "none"}, "notes_on_the_results": {"notes": ["Aligned by the mean electrostatic potential, HSE06's valence-band top lies 0.70 eV below r²SCAN's, and its conduction-band bottom 0.61 eV above r²SCAN's, whose gap is 3.43 eV with the supercell's settings. These values leave out spin–orbit coupling, which hardly changes the ground state's gap. Unless it is said below, a deep level stays put while those edges move, so its depth changes by that edge's shift.", "The formation energies and levels are from single points in our DFT code with r²SCAN, at the same k-point, on the structures that VASP relaxed: the perfect cell's and the defect's at charges of +3, +2, +1, 0 and −1. The elements' energies are our DFT code's too, as the chemical potentials are. The structures, the spins, the orbitals that decide which states count and the relaxation that follows a capture are VASP's. So are r²SCAN's own gap and band edges above, and the energy by which the perfect crystal traps a carrier, which therefore compares only roughly with the energies here.", "A charge between +2 and −1 may be stable too.", "At a charge of −1, it has 4 Hf at 2.06 to 2.22 Å and 1 O at 2.56 Å, where O had 4 Hf at 2.10 to 2.33 Å and 1 O at 2.53 Å. At a charge of +2, with one unpaired electron and 76% of the atoms' spin on one N and one O, it has 2 O at 1.37 to 2.65 Å and 3 Hf at 2.19 to 2.49 Å, where O had 4 Hf at 2.10 to 2.33 Å and 1 O at 2.53 Å (of which 1 Hf is now 2.40 Å away), and one O atom has moved 1.1 Å towards the defect's site. At a charge of +3, it has 2 O at 1.46 Å and 1 Hf at 2.32 Å, where O had 4 Hf at 2.10 to 2.33 Å and 1 O at 2.53 Å (of which 3 Hf are now 2.36 to 3.33 Å away), and lies 1.1 Å off the site.", "These energies put the crystal 38 meV per atom above its competing phases of other formulas, so it is taken as level with them, which narrows the chemical potentials' range or fixes them.", "At a charge of 0 the defect can capture an electron from the conduction-band bottom, which frees 3.29 eV. The atoms then move, by 3.0 amu^½ Å in mass-weighted distance, and give 1.19 eV to phonons, so the emission peaks at 2.10 eV. Of that relaxation, 0.32 eV is the correction for the cell's size, mostly for the ions' polarisation beyond it. The motion and its forces are only those within the cell. By the forces that set off that motion, the phonons' mean energy is 55 meV. That makes the band 0.60 eV wide at half its height in the cold, and 0.68 eV at 300 K. The classical barrier to capture and the Huang–Rhys factor are too sensitive to the small forces that were left on the initial structure to be given. Any error in HSE06's gap passes into these energies. This capture is at the level (0/−1), 1.45 eV above the valence-band top and 3.29 eV below the conduction-band bottom. That isn't among the levels above, since the state at a charge of 0 didn't come out stable. In that state, with one unpaired electron and 59% of the atoms' spin on one N, it has 4 Hf at 2.13 to 2.29 Å and 2 O at 2.45 to 2.53 Å, where O had 4 Hf at 2.10 to 2.33 Å and 2 O at 2.53 to 2.58 Å. Stiff modes rule the phonons' mean energy, so a Huang–Rhys factor made from it would be a lower bound. The electron is taken from its band's edge, though by this method it first traps itself in this crystal, by 0.85 eV, which would lower the zero-phonon line by as much. In our tests in GaN, this method's emission peaks were 0.15 to 0.9 eV too low.", "N₂ and O₂ are taken as no richer than at 1000 K and 1 bar, and all else is at 0 K. With the Fermi level near enough to the valence-band top, or less than 0.21 eV below the conduction-band bottom, its energy is below zero, so it would form until it had pushed the Fermi level back.", "With two or more holes, this defect may have a lower structure than the search found, since the atoms around it can then bond or move in more ways than were tried. So the values that this is likeliest to change aren't given, and the others are for the structures that were found."]}, "run_times": {"this_property": ["Our DFT code, r²SCAN single point (24 atoms, 48 k-points): 14 s on 16 vCPUs (AMD EPYC).", "Our DFT code, r²SCAN single point, 6 runs (96 atoms, 1 k-point): from 40 s to 6.0 min (spin-polarised, charged cell) on 4 vCPUs (Intel Xeon), summing to 12 min.", "Our DFT code, HSE06 single point with band energies (24 atoms, 3×3×3 k-mesh, bands at 2 k-points): 3.2 min on 16 vCPUs (AMD EPYC).", "Our DFT code, r²SCAN single point with band energies (24 atoms, 4×4×4 k-mesh, bands at 4 k-points): 16 s on 16 vCPUs (AMD EPYC).", "Our DFT code, r²SCAN DFPT Γ-point phonons, permittivity and Born charges with their ground state (24 atoms, 48 k-points, further k-points of its own for the field's response): 3.3 min on 16 vCPUs (AMD EPYC).", "pydefect, finite-size charge corrections, 19 runs: 2 to 4 s each on 4 vCPUs, summing to 48 s.", "Its runs, timed or not, include those on the perfect crystal, and any on an element, but not those behind its hull of competing phases."]}}